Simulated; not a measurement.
{"formula": "Rb3Ti3O(PO4)3(P2O7)", "space_group": "Pca2_1", "property": "relaxed structure and ground state", "method": {"name": "r²SCAN+D3", "program": "dft", "in_general": "The crystal is relaxed with density functional theory in a plane-wave PAW code, using r²SCAN+D3, with spin. That is r²SCAN, a meta-GGA functional, with the D3(BJ) correction for dispersion forces. DFT starts from a learned potential's guess (PET-MAD or PET-OMat) where that lies near the starting structure, and from the starting structure too where the guess goes far. A few collinear magnetic orders are tried wherever a moment survives, and the relaxation keeps the starting symmetry unless such an order lowers it. All this is at 0 K, for perfectly ordered crystals, without zero-point energy, spin–orbit coupling or a Hubbard U. D3 adds an attraction between pairs of atoms, whose strength goes by their elements and their numbers of neighbours. It is used with Becke–Johnson damping and without its three-body term. D4 has one, but its pair terms differ too, since they depend on charges and have other fitted numbers. In the binding between layers, chains or molecules, that difference outweighed the triples in about half of 38 crystals that we compared. For some elements the pairs' strength can change abruptly with the number of neighbours, which put steps of up to 75 meV per atom in the energies of their measured crystals as we scaled the cells. Such steps turned up with Cr, Mn, Fe, Co, Ni, Ge, Mo, Tc, Ru, Pd, In, Sn, W, Re, Tl and Pb, though seldom with some of them."}, "values": {"volume_Å3_per_atom": 13.71, "density_g_per_cm3": 3.42, "formation_energy_eV_per_atom": -2.78, "band_gap_eV": 3.11, "least_direct_gap_eV": 3.15, "magnetic_order": "none"}, "structure": {"cell": {"a": 18.247, "b": 6.303, "c": 14.776}, "sites": [["Rb", "4a", 0.1482, 0.134, 0], ["Rb", "4a", 0.1544, 0.1286, 0.5528], ["Rb", "4a", 0.176, 0.1516, 0.2783], ["Ti", "4a", 0.0439, 0.7435, 0.1512], ["Ti", "4a", 0.052, 0.7437, 0.3884], ["Ti", "4a", 0.1481, 0.753, 0.7812], ["P", "4a", 0.0038, 0.2459, 0.4187], ["P", "4a", 0.0109, 0.7551, 0.6227], ["P", "4a", 0.1033, 0.2556, 0.777], ["P", "4a", 0.2221, 0.6398, 0.1287], ["P", "4a", 0.2273, 0.6429, 0.4378], ["O", "4a", 0.0152, 0.7574, 0.0186], ["O", "4a", 0.029, 0.7578, 0.5222], ["O", "4a", 0.0354, 0.4399, 0.1467], ["O", "4a", 0.0386, 0.0557, 0.1472], ["O", "4a", 0.0507, 0.4401, 0.3954], ["O", "4a", 0.0521, 0.055, 0.3945], ["O", "4a", 0.0538, 0.2543, 0.8606], ["O", "4a", 0.0604, 0.2519, 0.6884], ["O", "4a", 0.0659, 0.7589, 0.8607], ["O", "4a", 0.0711, 0.7484, 0.268], ["O", "4a", 0.0833, 0.7626, 0.6766], ["O", "4a", 0.1473, 0.7458, 0.1138], ["O", "4a", 0.1522, 0.4532, 0.7793], ["O", "4a", 0.1556, 0.0649, 0.7807], ["O", "4a", 0.1566, 0.7559, 0.4106], ["O", "4a", 0.2093, 0.7594, 0.891], ["O", "4a", 0.2214, 0.4042, 0.1324], ["O", "4a", 0.2282, 0.4078, 0.4313], ["O", "4a", 0.2319, 0.7203, 0.542], ["O", "4a", 0.238, 0.7556, 0.7059]], "relaxed_in": "r²SCAN+D3", "starting_structure": "a measured one from the Crystallography Open Database", "before_relaxation": {"space_group": "Pca2_1", "cell": {"a": 18.281, "b": 6.293, "c": 14.773}, "sites": [["Rb", "4a", 0.1493, 0.1345, 0], ["Rb", "4a", 0.1544, 0.1315, 0.5541], ["Rb", "4a", 0.1751, 0.1556, 0.2783], ["Ti", "4a", 0.0444, 0.7429, 0.1531], ["Ti", "4a", 0.051, 0.7427, 0.3904], ["Ti", "4a", 0.1474, 0.7527, 0.7808], ["P", "4a", 0.0018, 0.246, 0.4208], ["P", "4a", 0.0098, 0.7555, 0.6241], ["P", "4a", 0.1029, 0.2556, 0.7772], ["P", "4a", 0.2228, 0.645, 0.1281], ["P", "4a", 0.2265, 0.6449, 0.4366], ["O", "4a", 0.0163, 0.7577, 0.0199], ["O", "4a", 0.0284, 0.7577, 0.5237], ["O", "4a", 0.0357, 0.4382, 0.1477], ["O", "4a", 0.0393, 0.0532, 0.1478], ["O", "4a", 0.0494, 0.4421, 0.396], ["O", "4a", 0.0506, 0.0568, 0.396], ["O", "4a", 0.054, 0.2557, 0.8624], ["O", "4a", 0.0594, 0.2524, 0.6902], ["O", "4a", 0.0672, 0.7606, 0.862], ["O", "4a", 0.071, 0.748, 0.269], ["O", "4a", 0.0819, 0.7624, 0.6776], ["O", "4a", 0.1481, 0.7482, 0.1167], ["O", "4a", 0.1518, 0.4552, 0.78], ["O", "4a", 0.1548, 0.0643, 0.7798], ["O", "4a", 0.1546, 0.7575, 0.4126], ["O", "4a", 0.2128, 0.7625, 0.887], ["O", "4a", 0.2221, 0.4075, 0.1323], ["O", "4a", 0.2277, 0.4116, 0.4312], ["O", "4a", 0.2347, 0.7253, 0.5399], ["O", "4a", 0.2357, 0.7586, 0.7039]]}}, "measured": ["The calculation began from the structure of COD 2010096 (Duhlev, Acta Crystallographica Section C, 1994, doi:10.1107/S010827019400079X)."], "notes_on_the_results": {"notes": ["Relaxed Rb₃Ti₃O(PO₄)₃(P₂O₇): space group Pca2_1, 124 atoms in the primitive cell, 13.71 Å³ per atom, 3.42 g/cm³", "Neighbours: Rb1 has 12 O at 2.79 to 3.56 Å [1 more O at 3.83 Å]. Rb2 has 10 O at 2.75 to 3.39 Å [2 more O at 3.58 to 3.60 Å]. Rb3 has 9 O at 2.81 to 3.40 Å [3 more O at 3.57 to 3.67 Å]. Ti1, Ti2 and Ti3 have 6 O at 1.80 to 2.03 Å [TiO₆ octahedron, uneven bonds, angles 85 to 94°]. P1, P2, P3, P4 and P5 have 4 O at 1.49 to 1.62 Å. O1, O2, O4 and O15 have 1 P at 1.52 to 1.54 Å, 1 Ti at 1.94 to 2.03 Å (P–O–Ti 144 to 177°) and 2 Rb at 3.00 to 3.41 Å. O3, O9 and O13 have 1 P at 1.53 Å and 1 Ti at 1.89 to 1.92 Å (P–O–Ti 142 to 175°). O5, O11, O16 and O20 have 1 P at 1.53 to 1.54 Å, 1 Ti at 1.92 to 1.98 Å (P–O–Ti 142 to 158°) and 1 Rb at 3.07 to 3.40 Å. O6 has 1 P at 1.53 Å, 1 Ti at 1.96 Å (P–O–Ti 142°) and 2 Rb at 2.90 and 3.03 Å. O7, O8 and O12 have 1 P at 1.52 to 1.54 Å, 1 Ti at 1.97 to 1.98 Å (P–O–Ti 137 to 144°) and 1 Rb at 2.75 to 2.97 Å. O10 has 2 Ti at 1.80 and 1.81 Å (153° apart) and 1 Rb at 3.18 Å. O14 has 1 P at 1.54 Å, 1 Ti at 1.97 Å (P–O–Ti 138°) and 3 Rb (1 at 3.12, 1 at 3.27 and 1 at 3.39 Å). O17 and O18 have 1 P at 1.49 Å and 3 Rb at 2.81 to 3.09 Å. O19 has 2 P at 1.61 and 1.62 Å (133° apart) and 1 Rb at 2.94 Å. The shortest Rb–P distance is 3.47 Å, Ti–Ti 3.51 Å, Rb–Rb 3.69 Å and Rb–Ti 3.79 Å.", "Formation energy: −2.780 eV per atom, from bcc Rb (space group Im-3m), ω-Ti (space group P6/mmm; r²SCAN+D3 puts this form 22 meV per atom lower than hcp Ti), black P (space group Cmce; measured enthalpies usually start from red P or else from white P, which lies higher) and O₂ molecules.", "Magnetism: no moments survive from a start with parallel spins.", "Band gap (r²SCAN+D3): 3.11 eV, indirect, from Γ to a point near k = (0, 0.33, 0). The least direct gap is 3.15 eV, at Γ. Here k is in the reciprocal axes of the conventional cell."]}, "run_times": {"this_calculation": ["The learned potential PET-MAD, first guess at the structure, which DFT may not use (124 atoms): 45 s on 4 vCPUs (AMD EPYC).", "r²SCAN+D3 single point, 2 runs (124 atoms): 74 s (6 k-points, spin-polarised) and 98 s (30 k-points) on 16 vCPUs (AMD EPYC).", "r²SCAN+D3 relaxation (124 atoms, 6 k-points, 8 steps): 67 s on 16 vCPUs (AMD EPYC).", "r²SCAN+D3 single point with band energies, 2 runs (124 atoms, 6 k-points): 70 s (bands at 11 k-points) and 98 s (bands at 24 k-points) on 16 vCPUs (AMD EPYC).", "s-dftd3, D3 dispersion energies at several volumes (124 atoms): 1 s on 4 vCPUs (AMD EPYC).", "Together these used 1.9 vCPU-hours."]}}